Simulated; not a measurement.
{"formula": "ZnNiFeF6", "space_group": "P4_2nm", "property": "electric field gradients and quadrupole couplings", "method": {"name": "r²SCAN+U (U = 2.4 eV on Ni and 2.5 eV on Fe)", "program": "our DFT code", "known_error": "In our tests on 74 crystals, none a known magnet or with a U, 83 quadrupole couplings lay typically 10% from the measured ones, but small ones can be far off, and in four salts with nearly degenerate d orbitals Fe's Mössbauer splittings were mostly 1.6 to 3 times too large."}, "notes": ["The gradients are for atoms at rest. Vzz is the tensor's principal value of largest size. A coupling is the size of eQVzz/h, for the isotope's tabulated quadrupole moment Q (Stone, IAEA, INDC(NDS)-0833, 2021). A site's number counts its element's sites in the structure's order.", "The gradient at Ni is less sure than the known error says. In our repeats of gradients over 0.3 × 10²¹ V/m² that passed our other checks, our DFT code's and VASP's sizes differed by over a quarter at 17 of 48 sites of Ni and 12 of 44 of Ir, against 4% of all others.", "The gradients are those of the magnetic state, whose order, uneven filling of the orbitals or slight distortion can give a site a gradient or an asymmetry that the structure's symmetry forbids. Where it makes a site's atoms differ, the largest is given. An NQR line leaves out the hyperfine field of that order, which would split it.", "The remaining notes are on the crystal's structure and ground state.", "In our tests on five chlorides and bromides, the gap in r²SCAN with a U was up to 1.5 eV too narrow. We have tested no fluoride, whose gap may be several eV too narrow.", "r²SCAN+U can choose the wrong magnetic order, or give one to a crystal that really has none."], "caution": "The crystal's structure or ground state is in some doubt; see the notes after the results.", "structure": {"cell": {"a": 4.691, "c": 9.511}, "sites": [["Zn", "2a", 0, 0, 0], ["Ni", "2a", 0, 0, 0.3345], ["Fe", "2a", 0, 0, 0.6676], ["F", "4c", 0.1947, 0.1947, 0.1688], ["F", "4c", 0.1981, 0.1981, 0.4953], ["F", "4c", 0.2002, 0.2002, 0.8382]], "relaxed_in": "r²SCAN+U (U = 2.4 eV on Ni and 2.5 eV on Fe)", "starting_structure": "a calculated one from the Alexandria database"}, "values": {"sites": {"Zn": {"Vzz_1e21_V_per_m2": 2.47, "asymmetry": 0.48, "Vzz_axis": "at right angles to c", "isotope": "67Zn", "quadrupole_coupling_size_MHz": 7.28, "highest_NQR_line_MHz": 2.1}, "Ni": {"Vzz_1e21_V_per_m2": -2.16, "asymmetry": 0.06, "isotope": "61Ni", "quadrupole_coupling_size_MHz": 8.48, "highest_NQR_line_MHz": 4.24}, "Fe": {"Vzz_1e21_V_per_m2": 18.6, "asymmetry": 0.22}, "F1": {"Vzz_1e21_V_per_m2": -7.94, "asymmetry": 0.25}, "F2": {"Vzz_1e21_V_per_m2": -7.86, "asymmetry": 0.57}, "F3": {"Vzz_1e21_V_per_m2": -7.94, "asymmetry": 0.63}}}, "ground_state": {"method": "r²SCAN+U", "program": "our DFT code", "energy_above_hull_meV_per_atom": 4, "magnetic_order": "ferrimagnetic", "kind_of_order_is_decided_in_this_method": false}, "notes_on_the_results": {"notes": ["The remaining notes are on the crystal's structure and ground state.", "The magnetic order is undecided, since the lowest states are too close to rank with confidence.", "The gap depends on the order: in r²SCAN+U and on the same k-points, another state, with opposed spins and no net moment, has a gap that is 0.14 eV wider.", "The electrons with a U may settle in several states, and this is the lowest that a search found in this cell."]}, "run_times": {"this_property": ["Our DFT code, r²SCAN+U single point with electric field gradients (18 atoms, 192 k-points, spin-polarised): 1.8 min on 4 vCPUs (AMD EPYC)."]}}